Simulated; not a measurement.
{"formula": "ScRu2Ga", "space_group": "P4/mmm", "property": "Bader charges", "method": {"name": "r²SCAN, with Bader's analysis of the density", "program": "our DFT code", "known_error": "In our tests on over 100 crystals, our DFT code's and VASP's mean charges of an element differed by 0.01 e in the median, and by about 0.3 e at most, in perchlorates, where our DFT code's match a calculation with all the electrons."}, "notes": ["A Bader charge is not an oxidation state: in a salt it's usually smaller, and in an alloy it also counts how the atoms share the space.", "Our own script averages the atoms' charges, and gives any maximum of the density on a bond between two like atoms of a non-metal or metalloid to those atoms.", "Electrons between the atoms, as in an electride, count as an atom's unless the density has a maximum there."], "caution": "The crystal's structure or ground state is in some doubt; see the notes after the results.", "values": {"mean_charges_e": {"Sc": 1.5, "Ru": -0.85, "Ga": 0.2}, "mean_basin_volumes_Å3": {"Sc": 9.2, "Ru": 18.4, "Ga": 12.9}}, "structure": {"cell": {"a": 4.31, "c": 3.173}, "sites": [["Sc", "1a", 0, 0, 0], ["Ru", "2e", 0, 0.5, 0.5], ["Ga", "1c", 0.5, 0.5, 0]], "relaxed_in": "r²SCAN", "starting_structure": "a calculated one from the Open Quantum Materials Database"}, "ground_state": {"method": "r²SCAN", "program": "our DFT code", "energy_above_hull_meV_per_atom": 0, "magnetic_order": "ferromagnetic", "kind_of_order_is_decided_in_this_method": false}, "notes_on_the_results": {"notes": ["The remaining notes are on the crystal's structure and ground state.", "Learned potentials relaxed some other structures of this formula and put them higher, and DFT didn't calculate them, so one may still be lower.", "The magnetic order is undecided, since the lowest states are too close to rank with confidence. DFT often gives a metal weak moments that the real one lacks, so this one's may not be real."]}, "run_times": {"this_property": ["Our DFT code, r²SCAN single point with Bader charges (4 atoms, 3,388 k-points, spin-polarised): 73 s on 4 vCPUs (AMD EPYC)."]}}